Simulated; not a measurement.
{"formula": "HfZrPdAg", "space_group": "P4mm", "property": "optical response and colour of a metal", "method": {"name": "r²SCAN", "program": "dft", "known_error": "In our tests on 21 metals, its reflectance near 633 nm missed the measured one by 4 percentage points in the median, but by 19 to 28 in copper, TiN and AuAl₂, and in an earlier test by 38 in VN."}, "notes": ["The spectrum is that of independent particles, without local fields or spin–orbit coupling. The free electrons' damping isn't calculated, but taken as 0.1 eV. The transitions between bands are smeared by 0.1 eV, and their lifetimes, which would smooth peaks and dips, are left out.", "A reflectance is a flat surface's at normal incidence, and the colour is that of its mirror reflection in daylight. They and ε are means over polarisations. The film is free-standing and has that mean ε, and the sunlight is AM1.5G. The sphere is far smaller than the wavelength, and a value for a range is a mean over photon energy. The dip is the lowest clear local minimum from 390 to 750 nm, and its place is only rough.", "r²SCAN puts the filled d bands of Ag too high, so any transitions from them begin too low, in a true metal by some tenths of an eV.", "The lowest plasmon is taken as the first energy at which ε₁ rises through zero with an ε₂ under 2, or under 5 if that zero is sharp. The strongest peak of energy loss can lie far higher. Over 8 eV ε₁ often grazes zero, so the plasmon can be many eV wide, and another zero could have counted. Its energy hasn't been tested against measurement."], "values": {"unscreened_plasma_energy_of_free_electrons_eV": 4.21, "least_unscreened_plasma_energy_over_polarisations_eV": 4.13, "polarisation_of_plasmon_and_onset": "none, as they are those of the mean ε", "lowest_plasmon_eV": 12.36, "interband_onset_eV": null, "reflectance_percent": {"450 nm": 53, "550 nm": 49, "633 nm": 52, "650 nm": 54}, "permittivity_at_633_nm": {"ε1": -0.72, "ε2": 17}, "dip_in_reflectance": {"wavelength_nm": 580, "reflectance_percent": 49}, "interband_ε2": {"0.5 eV": 8.5, "0.75 eV": 19, "1 eV": 34, "1.25 eV": 40, "1.5 eV": 34, "2 eV": 17, "3 eV": 17, "5 eV": 8.7}, "plasmonic_quality_−ε1/ε2_at_633_nm": 0.04, "colour_CIELAB": {"L*": 76, "a*": 2, "b*": -3, "C*": 4}, "sunlight_absorbed_by_an_opaque_piece_percent": 43, "daylight_through_a_10_nm_film_percent": 25, "width_of_hyperbolic_range_eV": 0.0, "absorption_of_a_small_sphere_in_water_um2_per_um3": {"400 to 700 nm": 14, "700 to 1350 nm": 4.2}, "mean_interband_ε2_from_800_to_2500_nm": 28}, "structure": {"cell": {"a": 3.393, "c": 6.606}, "sites": [["Hf", "1a", 0, 0, 0], ["Zr", "1b", 0.5, 0.5, 0.2972], ["Pd", "1b", 0.5, 0.5, 0.7874], ["Ag", "1a", 0, 0, 0.5495]], "relaxed_in": "r²SCAN", "starting_structure": "a calculated one from the Alexandria database"}, "ground_state": {"method": "r²SCAN", "program": "dft", "energy_above_hull_meV_per_atom": 0, "magnetic_order": "none"}, "notes_on_the_results": {"notes": ["The free electrons' plasma energy is 4.21 eV (4.1 across c and 4.4 along c). The mean ε₁ first rises through zero at 0.65 eV, but with an ε₂ of 19 that is too damped to count as a plasmon. The lowest zero that is sharp, or has little loss, is the plasmon at 12.36 eV.", "Up to 8 eV, the mean ε₂ of the transitions between bands has local peaks of 40 at 1.2 eV and 22 at 2.5 eV. It is already over 1 at 0.3 eV, the lowest energy that is looked at, so no onset is given. A clear window, in which it stays under 1 just above the plasmon, is looked for only where the plasmon lies under 5 eV.", "At 633 nm, by axis, ε is −1.7 + 17i across c and 1.2 + 17i along c. Depending on the polarisation, it reflects 53% across c and 49% along c, a contrast of 4 points.", "The absorption of a small sphere of it in water has no strong, clear peak between 0.5 and 5 eV, but rises to 56 μm² per μm³ by 5 eV. The sphere's plasmon needs ε₁ near −3.5 and a small ε₂.", "From 3.27 eV to 4.46 eV, ε₁ is negative for one polarisation and positive for another, and that is the widest of several such stretches. But to count as hyperbolic it has to be larger in size than ε₂ in both, and no such range is 0.05 eV wide. Within that stretch it comes nearest at 3.68 eV, where ε is −3.0 + 8.7i across c and 2.5 + 10i along c."]}, "run_times": {"this_property": ["r²SCAN single point with independent-particle optics (4 atoms, 810 k-points, 405-point k-mesh for the optics, 77 bands, k·p interpolation between the k-points): 41 s on 4 vCPUs (AMD EPYC)."]}}